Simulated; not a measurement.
{"formula": "K4Mg3H10", "space_group": "I4/mmm", "property": "refractive index and optical absorption", "method": {"name": "r²SCAN by independent particles, moved to HSE06's gap, without excitons, local fields, phonons or spin–orbit coupling", "program": "dft", "known_error": "In our tests on 54 crystals with direct gaps over 1.2 eV, it missed the refractive index measured below the gap by 3% on average, while Abbe numbers were about a quarter too high, and absorption near the edge was often only half the measured."}, "notes": ["Coordinates of k are in the reciprocal axes of the conventional cell.", "The remaining notes are on the crystal's structure and ground state.", "The gap in r²SCAN is typically 20 to 30% too narrow, by our tests."], "values": {"refractive_index_at_long_wavelengths": 1.74, "electronic_permittivity": 3.03, "refractive_index_at_589_nm": 1.78, "birefringence_at_long_wavelengths": 0.001, "birefringence_at_589_nm": 0.001, "abbe_number": 24, "onset_of_direct_absorption_at_1_per_μm_eV": 5.02, "onset_above_band_gap_eV": 0.9, "onset_of_direct_absorption_at_10_per_μm_eV": 5.53, "direct_absorption_at_589_nm_per_μm": 0, "efficiency_of_an_ideal_solar_cell_0.5_μm_thick_by_direct_absorption_percent": 0.0}, "structure": {"cell": {"a": 3.999, "c": 29.49}, "sites": [["K", "4e", 0, 0, 0.2987], ["K", "4e", 0, 0, 0.4326], ["Mg", "2a", 0, 0, 0], ["Mg", "4e", 0, 0, 0.1356], ["H", "4c", 0, 0.5, 0], ["H", "4e", 0, 0, 0.0677], ["H", "4e", 0, 0, 0.2032], ["H", "8g", 0, 0.5, 0.1352]], "relaxed_in": "r²SCAN", "starting_structure": "a calculated one from the Alexandria database"}, "ground_state": {"method": "r²SCAN", "program": "dft", "energy_above_hull_meV_per_atom": 0, "magnetic_order": "none"}, "notes_on_the_results": {"notes": ["Every transition is moved up by 0.50 eV, which makes the least direct gap 4.80 eV, as in HSE06. The band gap in HSE06 is 4.12 eV, and without phonons nothing is absorbed between the two.", "The transition across r²SCAN's least direct gap, at a point near k = (0.5, 0, 0), is weak: its Kane energy 2|p|²/m is 0.28 eV, as a mean over polarisations (0.00 across c and 0.85 along c). The first transition at that point whose mean Kane energy is 1 eV or more lies 1.20 eV higher.", "Some polarisation reaches 1 per μm at 4.83 eV, and at 5.19 eV all of them do, a spread of 0.36 eV. By axis, it is first reached at 5.19 eV across c and 4.83 eV along c.", "Up to 12 eV, the mean ε₂, smoothed by 0.1 eV, has a peak of 7.1 at 6.9 eV.", "The onsets share the error of HSE06's gap. In our tests on crystals other than halides to which it gave 4 to 6 eV, HSE06 missed 14 measured band gaps by 0.4 eV on average, nearly always too narrow, and 28 edges of absorption by as much, either way."]}, "run_times": {"this_property": ["HSE06 single point with band energies (17 atoms, 25 k-points, bands at 6 k-points): 10 s on 16 vCPUs (AMD EPYC).", "r²SCAN single point with independent-particle optics (17 atoms, 81 k-points, 89 bands, k·p interpolation between the k-points): 36 s on 4 vCPUs (AMD EPYC).", "r²SCAN single point with independent-particle optics (17 atoms, 81 k-points, 1 k-point for the optics, 30 empty bands): 10 s on 4 vCPUs (AMD EPYC).", "Together these used 5.7 vCPU-minutes."]}}